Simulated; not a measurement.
{"formula": "Ti2Au2In", "space_group": "P4/mbm", "property": "plasma frequency and Fermi velocity", "method": {"name": "r²SCAN", "program": "The DFT code and BoltzTraP2 26.3.1", "known_error": "In our tests on 28 metals, its plasma frequencies missed the measured ones by 13% in the median and were mostly too high, most of all in the magnets Fe and FeSn, at 1.7 and 2.6 times the measured."}, "notes": ["BoltzTraP2 interpolated the bands from 186 irreducible k-points. The sums over the Fermi surface are at 300 K, without spin–orbit coupling. The plasma frequency is Drude's, unscreened. All electrons are taken to have one mean free path λ, which isn't calculated. Correlations that make electrons heavier are left out.", "These are the figures of the magnetic order that is given, and can change much with that order.", "The remaining notes are on the crystal's structure and ground state.", "r²SCAN can give a metal moments that are too large, or that the real one lacks, and can choose the wrong order."], "structure": {"cell": {"a": 7.55, "c": 3.22}, "sites": [["Ti", "4g", 0.1664, 0.6664, 0], ["Au", "4h", 0.3697, 0.8697, 0.5], ["In", "2b", 0, 0, 0.5]], "relaxed_in": "r²SCAN", "starting_structure": "a calculated one from the Alexandria database"}, "values": {"plasma_frequency_eV": 2.56, "rms_fermi_velocity_1e5_m_per_s": 3.63, "resistivity_times_mean_free_path_1e-16_ohm_m2": 30.2, "lowest_plasma_frequency_eV": 1.97, "highest_plasma_frequency_eV": 3.45, "resistivity_times_mean_free_path_along_best_axis_1e-16_ohm_m2": 17.7, "resistivity_times_mean_free_path_along_worst_axis_1e-16_ohm_m2": 46.9}, "ground_state": {"method": "r²SCAN", "program": "dft", "energy_above_hull_meV_per_atom": 41, "magnetic_order": "antiferromagnetic"}, "notes_on_the_results": {"notes": ["The plasma frequency is 1.97 eV in the ab plane and 3.45 along c, with a root mean square of 2.56. On their own k-mesh, these sums have 0.35 states per eV and atom at the Fermi level.", "The resistivity times λ is 46.9 × 10⁻¹⁶ Ω m² in the ab plane and 17.7 along c, with a harmonic mean of 30.2."]}, "run_times": {"this_property": ["r²SCAN single point with band energies, 3 runs (10 atoms, 500 k-points, spin-polarised): from 23 s (bands at 81 k-points) to 47 s (bands at 320 k-points) on 16 vCPUs (AMD EPYC), summing to 1.7 min.", "BoltzTraP2, band interpolation and Boltzmann transport, 2 runs (10 atoms, 16 bands): 5 s (81 irreducible k-points) and 6 s (186 irreducible k-points) on 4 vCPUs (AMD EPYC).", "Together these used 28 vCPU-minutes."]}}